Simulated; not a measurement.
{"formula": "Co5Pt", "space_group": "P-62m", "property": "plasma frequency and Fermi velocity", "method": {"name": "r²SCAN", "program": "The DFT code and BoltzTraP2 26.3.1", "known_error": "In our tests on 28 metals, its plasma frequencies missed the measured ones by 13% in the median and were mostly too high, most of all in the magnets Fe and FeSn, at 1.7 and 2.6 times the measured."}, "notes": ["BoltzTraP2 interpolated the bands from 576 irreducible k-points. The sums over the Fermi surface are at 300 K, without spin–orbit coupling. The plasma frequency is Drude's, unscreened. All electrons are taken to have one mean free path λ, which isn't calculated. Correlations that make electrons heavier are left out.", "These are the figures of the magnetic order that is given, and can change much with that order.", "The remaining notes are on the crystal's structure and ground state.", "r²SCAN puts the magnetic metals Cr, Fe and Co too low in energy beside many of their compounds, so one that has been made can seem unstable, most of all where that element is among its competing phases.", "r²SCAN can give a metal moments that are too large, or that the real one lacks, and can choose the wrong order."], "values": {"plasma_frequency_eV": 5.9, "rms_fermi_velocity_1e5_m_per_s": 4.3, "resistivity_times_mean_free_path_1e-16_ohm_m2": 7.93, "lowest_plasma_frequency_eV": 5.72, "highest_plasma_frequency_eV": 5.99, "resistivity_times_mean_free_path_along_best_axis_1e-16_ohm_m2": 6.48, "resistivity_times_mean_free_path_along_worst_axis_1e-16_ohm_m2": 8.93, "spin_polarisation_of_current_percent": 50}, "structure": {"cell": {"a": 4.431, "c": 4.076}, "sites": [["Co", "2c", "1/3", "2/3", 0], ["Co", "3g", 0.3465, 0, 0.5], ["Pt", "1a", 0, 0, 0]], "relaxed_in": "r²SCAN", "starting_structure": "a calculated one from the Alexandria database"}, "ground_state": {"method": "r²SCAN", "program": "dft", "energy_above_hull_meV_per_atom": 46, "magnetic_order": "ferromagnetic"}, "notes_on_the_results": {"notes": ["The plasma frequency is 5.99 eV in the ab plane and 5.72 along c, with a root mean square of 5.90.", "The resistivity times λ is 8.93 × 10⁻¹⁶ Ω m² in the ab plane and 6.48 along c, with a harmonic mean of 7.93.", "The mean plasma frequency is 5.12 eV for the majority spin and 2.94 eV for the minority spin, which add in squares. In these sums the two spins have 0.13 and 0.70 states per eV and atom, with root-mean-square velocities of 9.37 and 2.33 × 10⁵ m/s. With one relaxation time, the current's spin polarisation is 50%, in favour of the majority spin."]}, "run_times": {"this_property": ["r²SCAN single point with band energies (6 atoms, 1,452 k-points, bands at 112 k-points, spin-polarised): 53 s on 4 vCPUs (AMD EPYC).", "r²SCAN single point with band energies, 5 runs (6 atoms, 1,452 k-points, spin-polarised): from 11 s (bands at 243 k-points) to 21 s (bands at 320 k-points) on 16 vCPUs (AMD EPYC), summing to 81 s.", "BoltzTraP2, band interpolation and Boltzmann transport, 3 runs (6 atoms, 12 bands): from 26 s (243 irreducible k-points) to 30 s (112 irreducible k-points) on 4 vCPUs (AMD EPYC), summing to 85 s.", "Together these used 31 vCPU-minutes."]}}